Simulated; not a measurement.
{"formula": "Y2ScPdO", "space_group": "P4/mmm", "property": "orbital make-up of the electronic states", "method": {"name": "r²SCAN, with Löwdin's projections of the states", "program": "our DFT code", "known_error": "In our tests on 61 crystals, our DFT code and VASP agreed within 0.05 eV on a centre and 1 point on a share nine times in ten, but another choice of orbitals often changes a share by 10 to 60% of itself, and typically moves a centre by 0.1 eV, or by 0.3 for an early metal's d and 0.7 for a metal's p."}, "notes": ["Our DFT code projects the states on free atoms' orbitals, made orthogonal by Löwdin's method, and our own script averages over energy, so counts and shares are approximate.", "A shell's centre is the mean energy of the middle 80% of its filled states, over all its element's atoms, and its marks are the means around their 10% and 90% points. Its count includes its share of the bonds, so a formally empty shell has one too.", "What a shell has below the lowest energy that is counted, as in the 2s bands of N, O and F, is left out, so its count can be short.", "Energies are from the Fermi level, and states are counted down to −12 eV. A shell may have gaps between its marks, so its centre is a mean and needn't be a level. Weight in a distant band can pull a mark far out, and the centre too.", "Densities of states are of both spins, and are converged to about 5%, except beside narrow peaks and in dips. Those at the Fermi level are averaged over about 0.1 eV, so beside a steep edge they take in its tail.", "The rest of the states lies in shells that aren't named, such as most elements' outer s, or in no orbital, as between the atoms. Most metals' empty p shells aren't projected on, so their neighbours' counts and shares take in part of that weight.", "The d shells of Y and Sc are wide enough to take in part of the neighbours' states, so their weight in the filled states and at the Fermi level can be too high."], "values": {"filled_shells": {"Y 4d": {"electrons_per_atom": 2.0, "centre_eV": -1.95, "lower_mark_eV": -5.9, "upper_mark_eV": -0.3}, "Sc 3d": {"electrons_per_atom": 1.6, "centre_eV": -2.15, "lower_mark_eV": -7.1, "upper_mark_eV": -0.2}, "Pd 4d": {"electrons_per_atom": 9.2, "centre_eV": -3.08, "lower_mark_eV": -3.4, "upper_mark_eV": -2.5}, "O 2p": {"electrons_per_atom": 4.9, "centre_eV": -6.86, "lower_mark_eV": -7.6, "upper_mark_eV": -6.1}}, "states_at_the_fermi_level_per_eV_per_atom": 0.57, "mean_states_per_eV_per_atom_in_ranges_from_the_fermi_level": {"−1.5 to 0 eV": 0.58, "−0.3 to 0 eV": 0.55, "0 to 0.3 eV": 0.71, "0 to 1.5 eV": 0.82}, "shares_at_the_fermi_level_percent": {"Y 4d": 48, "Sc 3d": 29, "Pd 4d": 8, "O 2p": 1, "the rest": 14}, "states_at_the_fermi_level_per_eV_per_atom_of_its_element": {"Y 4d": 0.68, "Sc 3d": 0.83, "Pd 4d": 0.23, "O 2p": 0.018}}, "structure": {"cell": {"a": 4.8, "c": 4.176}, "sites": [["Y", "2e", 0, 0.5, 0.5], ["Sc", "1a", 0, 0, 0], ["Pd", "1c", 0.5, 0.5, 0], ["O", "1b", 0, 0, 0.5]], "relaxed_in": "r²SCAN", "starting_structure": "a calculated one from the Alexandria database"}, "ground_state": {"method": "r²SCAN", "program": "our DFT code", "energy_above_hull_meV_per_atom": 119, "magnetic_order": "none"}, "notes_on_the_results": {"notes": ["Within 1.5 eV of the Fermi level the density of states, per eV and atom and averaged over about 0.1 eV, is highest (1.23) at +0.70 eV. It stays above half of that from +0.03 to +1.08 eV. Within 1.5 eV of the Fermi level it is lowest (0.39) at −1.20 eV."]}, "run_times": {"this_property": ["Our DFT code, r²SCAN single point with density of states (5 atoms, 576 k-points, 3,136-point k-mesh for the density of states): 27 s on 4 vCPUs (Intel Xeon)."]}}